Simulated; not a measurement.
{"film": "amorphous In–Ga–Zn oxide (In:Ga:Zn = 1:3:2)", "defect": "one N in place of an O", "series": "N atoms in place of O in amorphous In–Ga–Zn oxide (In:Ga:Zn = 1:3:2), from site to site", "method": "Plane-wave PAW DFT in our DFT code, at the one k-point (¼, ¼, ¼) and at the film's own fixed lattice. r²SCAN found the structures, with the middle of a smooth cutoff at 330 eV in the searches and then at 540 eV. HSE06, DD-PBE0 and HISS are single points at those structures, at 510 eV. DD-PBE0 has 1/ε∞ = 0.294 of exact exchange, by the film's calculated ε∞, and HISS is a double range-separated hybrid. An even number of electrons was relaxed without spin, and then tested for a lower magnetic state in r²SCAN, but not in the hybrids. \"HSE06, relaxed\" is no single point, but has each structure converged again in HSE06. At each charge DFT relaxed starting structures about the site. Where a first round of those gave a form of the wanted sort, with an even number of electrons, a learned potential proposed more. The lowest form of that sort was taken, which needn't be the lowest in the cell. Where hops were searched, it then settled, step by step, into any lower minimum that it reaches with its charge kept, either over less than 0.2 eV or, if that minimum is no hop away, by a way no higher than its lowest hop. The film wasn't annealed about it. At −1 it's the ion N³⁻ at the chosen O's site, or within 2.5 Å of it. At 0 that N has one hole, and at +1 it's bonded to a neighbouring O, wherever the two then lie. A lone N with two holes, or one that is bonded to several O, wasn't searched. A single hole counts as trapped if two atoms have at least 0.45 of its spin in r²SCAN, by Hirshfeld's moments. r²SCAN tends to spread a hole, and to distort the film too little about it. It may find none where a hybrid would, and the hybrids' single points may bind one too weakly. That, or a missed form, would make the correlation energy U too low. A formation energy has the Fermi level at the same method's conduction edge, counts N from ½N₂ and O from ½O₂ at rest, and has Kumagai and Oba's correction for a charge's images. A level (q/q′) is the Fermi level at which those charges' lowest forms tie. Unless they say otherwise, levels are counted from the same method's conduction edge in the perfect cell, with its atoms at rest, so a positive one is in the band. The valence edge is that cell's highest filled level, and a level under it means that the holes would rather be in the band. Two charges' forms may lie at different places, and what is calculated from both then includes the energy of that move. The edges are from a 2×2×2 mesh through Γ. Electrons that spread over more than a quarter of the atoms are the band's, and give no value. Atoms' charges and spins, lengths and harmonic wavenumbers are r²SCAN's, the last with all but the defect's own atoms held. A free energy adds the ideal gases, those atoms' modes and an O₂'s spin states, less the chosen O's three modes for each O of the film that those atoms include or replace, and no other change in the film's vibrations or edges. To see whether the glass itself had relaxed, each of r²SCAN's forms was undone and relaxed, which can miss a gain. A form one hop away wasn't, and may include one. It's the end of a hop that was recorded, and others may end lower. In, Ga and Zn count as bonded to O, F or N within 2.65, 2.35 and 2.5 Å, and to Cl within 0.35 more. Two anions are bonded within 2.1 Å, or 2.3 with Cl. A metal's count of O leaves out an added O₂. Its bond to O is broken or made if it passes that length by 0.15 Å on both sides. Coordinates are in Å from the middle of the defect's anions, or from the O that has most of a lone hole, as are a form's distances to the chosen site and to other forms. The film's change leaves out any atom that is added or taken out, with its bonds.", "film's_making": "The film is modelled by 8 cubic, periodic and stoichiometric cells of 168 atoms, with no surface and no hydrogen of their own. A learned potential cooled each from a melt, at 10 K/ps from 1,900 to 700 K, at no pressure. r²SCAN relaxed the cells to zero pressure, though a cube keeps a shear stress of about 1 GPa, and aged them: it put a vacancy (neutral, and +2) or a proton at each O, or a hydride beside each metal atom, relaxed, undid that and relaxed again, and kept any form that was over 0.04 eV lower with no O–O or metal–metal bond. A wider search can still find lower ones. A sputtered or ALD film isn't made so, and its structure may differ.", "known_errors": "At 30 sites of ten such defects in three compositions, r²SCAN's search was repeated with up to twice the starts and other random shakes. Of their 55 forms, 51 kept their energy within 0.05 eV. The other four differed by 0.3 to 0.5 eV (20 to 35% of r²SCAN's mean gap), two each way, so a search can miss a lower form. In cells four times as large, relaxed again in r²SCAN at the lower cutoff and with no new search, 55 formation energies moved by 0.13 eV, and 39 levels by 0.12 (root mean squares; both about 9% of that gap). Those of charged added O, of two holes and of two trapped electrons moved by up to 0.5. At the same structures, 16 r²SCAN levels differed in VASP by 0.04 eV, and 47 formation energies by 0.08 (root mean squares; 3 and 6% of that gap). From each method's conduction edge, 27 two-electron levels of added O, and of N, F or Cl in an O's place, lay on average 0.60 eV higher in r²SCAN than in the RPA with G₀W₀'s edge, and 0.42 higher in HSE06 (20 and 14% of G₀W₀'s gap). DD-PBE0's and HISS's differed from the RPA's by 2 and 4% of it (root mean squares).", "lab_check": "No energy or level of this defect in an amorphous film was compared with a measurement, so those and their trends with composition are unchecked. In crystals, the enthalpies of making Zn₃N₂, GaN and InN from their metals' oxides and N₂, with O₂ given off, were compared with measured ones, at 298 K and with r²SCAN's harmonic modes. HSE06's were 8% too low (0.39 eV for each N; a root mean square), which misses our bar of 0.2 eV, DD-PBE0's 8%, r²SCAN's 6% and HISS's 3%. HSE06's changes between metals were off by 22% of the measured changes, within our bar of 50%. In crystalline ZnO, the (0/−1) level's depth under the conduction edge was compared with a measured optical threshold. HSE06's was 45% too shallow (0.95 eV), which misses our bar of 0.3 eV, r²SCAN's 72%, DD-PBE0's 30% and HISS's 27%, though a threshold can overstate a level's depth. There HSE06 puts most of the neutral form's hole on N, as is observed. The level's change between oxides is unchecked. HSE06's gap of amorphous InGaZnO₄ is 21% under measured ones, and DD-PBE0's and HISS's are 8 to 9% over.", "cell": {"atoms": "In12 Ga36 Zn24 O96", "side_Å": 12.84, "film's_density_g/cm³": 5.48}, "site": "cell 8, site 108 (GaZn3), an O that was chosen at random, apart from its cell's others", "that_O_in_the_perfect_film": {"its_metals_(and_how_many_O_each_has)": "Ga at 1.89 Å (5 O), Zn at 1.99 Å (4 O), Zn at 1.99 Å (4 O), Zn at 2.00 Å (4 O)", "Bader_charge_e": -1.31, "electron's_potential_energy_over_the_mean_at_O_eV": 0.15, "atoms_within_3.5_Å_of_it_xyz": "O 0.00 0.00 0.00; Ga 1.52 -0.07 1.12; Zn -1.91 -0.18 0.50; Zn -0.48 1.70 -0.93; Zn -0.08 -1.52 -1.30; O -2.04 -1.20 -1.38; O 2.36 -1.42 -0.21; O -2.43 1.59 -0.28; O 1.17 -1.79 2.00; O 0.73 0.57 2.78; O -0.44 0.98 -2.73; O 2.64 1.34 0.51; O -1.94 -0.89 2.41; O 0.35 3.25 -0.15; O 0.01 -3.32 -0.43; Ga -0.07 -1.12 3.16; Ga 1.50 -3.00 0.63"}, "cell's_gap_eV": {"r²SCAN": 1.59, "HSE06": 2.72, "DD-PBE0": 3.86, "HISS": 3.68, "HSE06, relaxed": 2.79}, "calculated_static_permittivity_in_the_correction": 11.3, "charges": [{"charge": "+1", "starting_structures": "33, of which 1 shared their charge with a band, or had no bond to hold it", "it_is": "N bonded to an O", "bonds": ["O–N at 1.496 Å"], "its_anions": [{"atom": "O", "its_metals_(and_how_many_O_each_has)": "Zn at 1.99 Å (4 O), Ga at 2.04 Å (5 O)", "Bader_charge_e": -0.9}, {"atom": "N", "its_metals_(and_how_many_O_each_has)": "Ga at 1.88 Å (3 O), Zn at 1.96 Å (3 O), Zn at 1.97 Å (3 O)", "Bader_charge_e": -0.91}], "from_the_chosen_site_Å": 0.64, "film's_change": {"furthest_move": "O by 1.65 Å", "move_over_0.5_Å": "2 O, 1 Zn and 2 Ga", "bonds_broken": "1 In–O, 1 Ga–O and 2 Zn–O", "bonds_made": "2 Zn–O"}, "atoms_within_3.5_Å_xyz": "O 0.36 -0.55 -0.36; N -0.36 0.55 0.36; Ga 0.99 0.75 1.65; Zn -2.28 0.24 0.58; Zn -0.83 2.09 -0.79; Zn -0.82 -1.58 -1.59; Ga 0.67 -2.24 0.74; O 0.80 -1.13 2.24; O -2.53 -0.79 -1.30; O 2.21 1.85 0.74; O -0.87 1.35 -2.59; O -0.70 -3.09 -0.26; O 0.74 -1.61 -2.75; O 2.43 -2.37 0.03; O 0.17 1.18 3.26", "its_own_atoms'_wavenumbers_cm⁻¹": [856, 742, 521, 426, 370, 305], "highest_filled_Kohn–Sham_level,_where_it's_over_the_valence_edge_and_lies_at_the_defect,_from_the_conduction_edge_eV": {"r²SCAN": -0.91, "HSE06": -1.92, "DD-PBE0": -3.03, "HISS": -2.79, "HSE06, relaxed": -1.87}, "formation_energy_eV": {"r²SCAN": 5.57, "HSE06": 5.73, "DD-PBE0": 6.27, "HISS": 6.36, "HSE06, relaxed": 5.74}, "of_which_the_images'_correction_in_r²SCAN_eV": 0.09, "to_add_for_a_free_energy_eV": {"against": "1 bar of N₂ and 0.2 bar of O₂"}}, {"charge": "0", "starting_structures": "8, of which 2 shared their charge with a band, or had no bond to hold it", "its_anions": [{"atom": "N", "its_metals_(and_how_many_O_each_has)": "Ga at 1.92 Å (4 O), Zn at 1.99 Å (3 O), Zn at 1.99 Å (3 O), Zn at 2.02 Å (3 O)", "Bader_charge_e": -1.23, "spin": 0.62}], "atoms_with_at_least_0.1_of_the_hole's_spin": [{"atom": "N", "its_metals_(and_how_many_O_each_has)": "Ga at 1.92 Å (4 O), Zn at 1.99 Å (3 O), Zn at 1.99 Å (3 O), Zn at 2.02 Å (3 O)", "Bader_charge_e": -1.23, "spin": 0.62, "is_the_defect's_own_atom": true}], "from_the_chosen_site_Å": 0.02, "film's_change": {"furthest_move": "Zn by 0.09 Å"}, "atoms_within_3.5_Å_xyz": "N 0.00 0.00 0.00; Ga 1.57 -0.05 1.12; Zn -0.50 1.73 -0.85; Zn -0.11 -1.55 -1.25; Zn -1.96 -0.15 0.43; O -2.08 -1.21 -1.43; O 2.42 -1.43 -0.20; O -0.44 0.98 -2.66; O 1.19 -1.77 1.99; O 0.75 0.59 2.78; O -2.48 1.64 -0.30; O 2.68 1.38 0.51; O -1.93 -0.85 2.37; O 0.36 3.30 -0.17; Ga -0.06 -1.09 3.15; O 0.02 -3.34 -0.41; Ga 1.52 -2.99 0.63", "formation_energy_eV": {"r²SCAN": 4.9, "HSE06": 5.08, "DD-PBE0": 5.12, "HISS": 5.24, "HSE06, relaxed": 5.07}}, {"charge": "−1", "starting_structures": "24", "it_is": "a nitride ion", "its_anions": [{"atom": "N", "its_metals_(and_how_many_O_each_has)": "Ga at 1.86 Å (4 O), Zn at 1.89 Å (3 O), Zn at 1.93 Å (3 O), Zn at 1.94 Å (3 O)", "Bader_charge_e": -1.56}], "from_the_chosen_site_Å": 0.05, "film's_change": {"furthest_move": "Zn by 0.73 Å", "move_over_0.5_Å": "1 Zn and 1 O", "bonds_broken": "1 Zn–O", "bonds_made": "1 Zn–O"}, "atoms_within_3.5_Å_xyz": "N 0.00 0.00 0.00; Ga 1.50 -0.05 1.09; Zn -1.58 0.26 1.00; Zn -0.13 -1.47 -1.25; Zn -0.43 1.62 -0.98; O 2.47 -1.43 -0.19; O -2.45 1.63 -0.31; O 0.73 0.59 2.84; O 1.31 -1.78 2.06; O -1.95 -1.42 -1.87; O 2.69 1.35 0.54; O -0.44 1.08 -2.85; O 0.35 3.27 -0.23; O 0.09 -3.32 -0.42; O -1.88 -0.96 2.60; Ga 1.55 -2.96 0.64; Ga 0.02 -1.15 3.21", "its_own_atoms'_wavenumbers_cm⁻¹": [742, 627, 514], "highest_filled_Kohn–Sham_level,_where_it's_over_the_valence_edge_and_lies_at_the_defect,_from_the_conduction_edge_eV": {"r²SCAN": -0.85, "HSE06": -1.85, "DD-PBE0": -2.93, "HISS": -2.63, "HSE06, relaxed": -1.9}, "formation_energy_eV": {"r²SCAN": 4.1, "HSE06": 3.87, "DD-PBE0": 3.43, "HISS": 3.67, "HSE06, relaxed": 3.83}, "of_which_the_images'_correction_in_r²SCAN_eV": 0.14, "to_add_for_a_free_energy_eV": {"against": "1 bar of N₂ and 0.2 bar of O₂", "100 °C": -0.04}}], "between_the_charges'_forms_in_r²SCAN_Å": {"+1 and 0": 0.6, "+1 and −1": 0.7, "0 and −1": 0.1}, "levels_from_the_conduction_edge_eV": {"(+1/−1)": {"r²SCAN": -0.73, "HSE06": -0.93, "DD-PBE0": -1.42, "HISS": -1.34, "HSE06, relaxed": -0.96}, "(+1/0)": {"r²SCAN": -0.67, "HSE06": -0.65, "DD-PBE0": -1.15, "HISS": -1.12, "HSE06, relaxed": -0.67}, "(0/−1)": {"r²SCAN": -0.8, "HSE06": -1.22, "DD-PBE0": -1.69, "HISS": -1.57, "HSE06, relaxed": -1.24}}, "those_levels_over_the_valence_edge_eV": {"(+1/−1)": {"r²SCAN": 0.86, "HSE06": 1.79, "DD-PBE0": 2.44, "HISS": 2.34, "HSE06, relaxed": 1.83}, "(+1/0)": {"r²SCAN": 0.92, "HSE06": 2.07, "DD-PBE0": 2.71, "HISS": 2.56, "HSE06, relaxed": 2.12}, "(0/−1)": {"r²SCAN": 0.79, "HSE06": 1.51, "DD-PBE0": 2.17, "HISS": 2.12, "HSE06, relaxed": 1.55}}, "correlation_energy_U,_the_second_electron's_level_less_the_first's_eV": {"r²SCAN": -0.13, "HSE06": -0.57, "DD-PBE0": -0.54, "HISS": -0.45, "HSE06, relaxed": -0.57}, "stablest_of_these_charges_at_the_conduction_edge,_before_any_hop": {"r²SCAN": "−1", "HSE06": "−1", "DD-PBE0": "−1", "HISS": "−1", "HSE06, relaxed": "−1"}, "those_methods_agree_on_it": true, "formation_energy_of_this_site's_bare_vacancy,_before_any_settling_elsewhere,_by_charge_eV": {"+2": {"r²SCAN": 3.1, "HSE06": 3.45, "DD-PBE0": 4.5, "HISS": 4.66, "HSE06, relaxed": 3.54}, "0": {"r²SCAN": 4.06, "HSE06": 3.9, "DD-PBE0": 3.96, "HISS": 4.21, "HSE06, relaxed": 3.89}}, "energy_of_filling_it_from_½N₂,_with_electrons_at_the_conduction_edge_eV": {"from charge 0 to −1": {"r²SCAN": 0.05, "HSE06": -0.03, "DD-PBE0": -0.53, "HISS": -0.54, "HSE06, relaxed": -0.06}, "from charge +2 to −1": {"r²SCAN": 1.0, "HSE06": 0.41, "DD-PBE0": -1.08, "HISS": -0.99, "HSE06, relaxed": 0.29}}, "note_on_the_runs": "A run of rough relaxations has up to four, with the time of all and the steps of the longest.", "run_times": ["rough r²SCAN relaxations of a search, in our DFT code, 33 runs (168 atoms): 79 to 2,039 s each on 4 vCPUs (AMD EPYC, Intel Xeon).", "relaxations with a learned potential, and not DFT, 2 runs (168 atoms): 3 to 6 s each on one shared H100.", "r²SCAN relaxation and single point, in our DFT code, 4 runs (168 atoms): 303 to 860 s each on 8 vCPUs (AMD EPYC, Intel Xeon).", "single points in HSE06, DD-PBE0, HISS, with the search for lower states, in our DFT code, 3 runs (168 atoms): 47 to 107 s each on one H100.", "HSE06 relaxation and single point, in our DFT code, 3 runs (168 atoms): 33 to 62 s each on one H100.", "r²SCAN force constants by finite differences, in our DFT code, 3 runs (168 atoms): 255 to 855 s each on 8 vCPUs (AMD EPYC, Intel Xeon).", "the molecule N₂ in each method, with its modes, in our DFT code (2 atoms): 301 s on 8 vCPUs (Intel Xeon).", "the molecule O₂ in each method, in our DFT code (2 atoms): 68 s on one H200.", "rough r²SCAN relaxations of a search, in our DFT code (168 atoms): 57 s on 8 vCPUs (Intel Xeon).", "single points in HSE06, DD-PBE0, HISS, with the search for lower states, in our DFT code (168 atoms): 42 s on one H200.", "HSE06 relaxation and single point, in our DFT code (168 atoms): 28 s on one H200.", "single points in r²SCAN, HSE06, DD-PBE0, HISS, with the search for lower states, in our DFT code (168 atoms): 141 s on one H200.", "single points in HSE06, with the search for lower states, in our DFT code (168 atoms): 35 s on one H200."]}